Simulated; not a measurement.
{"formula": "YPt3Ga2", "space_group": "P6_3/mmc", "property": "plasma frequency and Fermi velocity", "method": {"name": "r²SCAN", "program": "The DFT code and BoltzTraP2 26.3.1", "known_error": "In our tests on 28 metals, its plasma frequencies missed the measured ones by 13% in the median and were mostly too high, most of all in the magnets Fe and FeSn, at 1.7 and 2.6 times the measured."}, "notes": ["BoltzTraP2 interpolated the bands from 108 irreducible k-points. The sums over the Fermi surface are at 300 K, without spin–orbit coupling. The plasma frequency is Drude's, unscreened. All electrons are taken to have one mean free path λ, which isn't calculated. Correlations that make electrons heavier are left out."], "structure": {"cell": {"a": 4.364, "c": 12.467}, "sites": [["Y", "2b", 0, 0, 0.25], ["Pt", "2a", 0, 0, 0], ["Pt", "4f", "1/3", "2/3", 0.123], ["Ga", "4f", "1/3", "2/3", 0.5846]], "relaxed_in": "r²SCAN", "starting_structure": "a calculated one from the Alexandria database"}, "values": {"plasma_frequency_eV": 5.15, "rms_fermi_velocity_1e5_m_per_s": 7.06, "resistivity_times_mean_free_path_1e-16_ohm_m2": 14.5, "lowest_plasma_frequency_eV": 4.26, "highest_plasma_frequency_eV": 5.55, "resistivity_times_mean_free_path_along_best_axis_1e-16_ohm_m2": 12.9, "resistivity_times_mean_free_path_along_worst_axis_1e-16_ohm_m2": 19.0}, "ground_state": {"method": "r²SCAN", "program": "dft", "energy_above_hull_meV_per_atom": 0, "magnetic_order": "none"}, "notes_on_the_results": {"notes": ["The plasma frequency is 5.55 eV in the ab plane and 4.26 along c, with a root mean square of 5.15. On their own k-mesh, these sums have 0.35 states per eV and atom at the Fermi level.", "The resistivity times λ is 12.9 × 10⁻¹⁶ Ω m² in the ab plane and 19.0 along c, with a harmonic mean of 14.5."]}, "run_times": {"this_property": ["r²SCAN single point with band energies (12 atoms, 324 k-points, bands at 48 k-points): 19 s on 4 vCPUs (AMD EPYC).", "r²SCAN single point with band energies, 2 runs (12 atoms, 324 k-points): 11 s (bands at 108 k-points) and 20 s (bands at 320 k-points) on 16 vCPUs (AMD EPYC).", "BoltzTraP2, band interpolation and Boltzmann transport, 2 runs (12 atoms, 7 bands): 12 s (48 irreducible k-points) and 14 s (108 irreducible k-points) on 4 vCPUs (Intel Xeon).", "Together these used 11 vCPU-minutes."]}}